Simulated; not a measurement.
{"material": "amorphous SiO₂/largely crystalline HfO₂ with an oxide layer of 75% Li and 25% Ta", "family": "dipole layers between amorphous silica and largely crystalline hafnia", "design": {"dopant": "Ta", "codopant": "Li", "share": 75}, "added_cations_1e14_per_cm2": {"Li": 5.44, "Ta": 1.81}, "method": "Learned potentials made this structure. NEP89 quenched the two films, and PET-MAD relaxed them, and then, with every mass set to 25 u, melted the middle of the stack at 5000 K, held it at 3200 K for 4.5 ps, cooled it to 1400 K in 9 ps and then to 100 K, and relaxed it. r²SCAN at 500 eV (PAW, Γ point, dipole correction) then relaxed it for up to 12 steps, towards 0.12 eV/Å. Atoms tagged 0 stayed where the potentials put them, and those tagged 2 moved as one body. The undoped stacks' and crystalline oxides' values were calculated beforehand in the DFT code, with the same PAW files. A threshold shift is the vacuum step of a blank, which is the same stack with a layer of HfO₂, less this stack's.", "check_against_measurements": "This method missed its check: for six elements, differences between mean shifts were 0.32 V off, where 0.25 was allowed and predicting no change gives 0.44. That supports a large change's direction, and not its size. The other quantities are unchecked. No measured shift was compared for Li.", "limits": "There is no silicon channel, gate metal or fixed charge, and the layer was put at the interface by hand. The potentials have no explicit long-range electrostatics. PET-MAD's energies favour large dipoles more than r²SCAN's do, so it probably exaggerates differences between layers. The slab's free faces can set its gap. The melt's height is fixed by an assumed volume for each oxide, which the added thickness mostly repeats.", "note": "This is one small glass. Its step scatters from glass to glass by 0.6 to 1.2 V, depending on the layer, so only the mean of many is a prediction. A state's shares are as the DFT code divides it among the atoms, and another division would give other shares.", "zero_of_the_shifts": "The blank only adds HfO₂ to HfO₂, which should shift nothing, yet its vacuum step lies 0.26 ± 0.05 V from that of the stack with no layer, for an unknown cause. So the zero of these shifts is unsure by about that much, and those from the blank were mostly more negative than the measured ones.", "threshold_shift_of_all_cells_V": {"mean": -0.899, "standard_error": 0.077, "cells": 127, "mean_from_the_stack_with_no_layer": -0.644}, "r2SCAN": {"vacuum_step_hafnia_less_silica_eV": 0.025, "slab_gap_eV": 3.974, "highest_filled_state_shares": {"Si": 0.0, "O": 0.95, "Hf": 0.04, "Li": 0.0, "Ta": 0.0}, "lowest_empty_state_shares": {"Si": 0.26, "O": 0.67, "Hf": 0.01, "Li": 0.05, "Ta": 0.0}, "threshold_shift_V": -0.877, "largest_force_left_eV_per_angstrom": 0.107, "dopants": {"Li": {"effective_coordination_number": 3.02, "oxygen_bond_angstrom": 1.945, "share_of_its_oxygens_on_Si": 0.44, "share_of_its_oxygens_on_Hf": 0.67}, "Ta": {"effective_coordination_number": 5.29, "oxygen_bond_angstrom": 1.947, "share_of_its_oxygens_on_Si": 0.18, "share_of_its_oxygens_on_Hf": 0.91}}, "Si_O_Si_bridges": 41, "oxygens_on_one_Si": 13, "O_O_bonds": 0}, "structure_from_the_learned_potentials": {"cell_angstrom": [10.5, 10.5, 28.0], "elements": "Si O Si O O O O O O Si O O O O Si Si O Si O Si O O O O Si O Si Si O O Si O O Si Si Si O O O Si O Si O O O Si Si Si Si O O O O O O O O O O O Si Si O O Si O O Si O O O O O O O Hf Hf O O Hf O O O Hf O O Hf O Hf O O Hf O Hf O O Hf Hf O O Hf O O Hf O O O O Hf Hf Hf O O O O O Hf O Hf O O O O O O O O Hf Hf O O O Hf Hf Hf O O O O O O Hf Hf O O Li Ta O Li Li O O O O O Ta Li Li O Li", "tags": "0001010000110101000111100111100111110110010100100001100100011101111000111121211111212121212121111122121121212222111221222221121112212212122212221111111111111111", "positions_angstrom": [[9.522, 5.212, 6.394], [1.116, 10.161, 7.605], [8.882, 2.516, 6.387], [1.021, 0.243, 11.615], [2.77, 6.05, 5.562], [6.917, 6.755, 13.435], [8.828, 3.955, 5.61], [6.67, 3.954, 8.96], [2.35, 8.626, 5.68], [1.227, 9.735, 6.015], [9.957, 9.004, 12.768], [9.391, 5.94, 12.833], [7.623, 1.512, 6.12], [4.486, 8.313, 10.018], [9.323, 7.994, 6.334], [3.285, 4.408, 9.155], [2.025, 3.406, 5.299], [4.542, 7.228, 8.845], [2.175, 1.933, 7.35], [2.566, 0.688, 11.297], [6.545, 2.1, 10.792], [0.554, 1.879, 9.309], [0.37, 3.151, 11.735], [5.944, 7.46, 8.026], [6.15, 8.318, 6.646], [3.057, 1.982, 12.035], [5.588, 7.632, 13.932], [9.732, 7.768, 9.439], [2.715, 0.503, 9.648], [8.635, 5.38, 7.762], [1.447, 2.0, 5.893], [8.072, 7.922, 9.56], [7.328, 3.426, 16.876], [7.171, 0.804, 11.573], [8.362, 6.225, 14.064], [0.418, 3.3, 10.173], [1.71, 0.561, 5.172], [4.289, 3.164, 9.552], [3.619, 10.049, 11.852], [3.375, 7.465, 6.13], [9.518, 6.581, 5.552], [7.138, 3.544, 15.245], [7.717, 8.217, 6.226], [4.188, 5.759, 9.5], [3.365, 7.484, 7.755], [2.111, 4.739, 6.275], [10.043, 10.194, 11.687], [8.258, 4.146, 8.737], [6.875, 0.624, 7.286], [3.033, 4.495, 7.571], [9.944, 7.774, 7.84], [7.541, 2.171, 14.559], [8.909, 7.346, 15.029], [5.924, 9.937, 6.738], [8.842, 2.826, 7.985], [8.818, 0.786, 11.757], [4.935, 7.755, 5.675], [0.576, 4.932, 6.774], [10.242, 9.147, 5.645], [9.697, 9.53, 10.063], [8.079, 9.576, 9.493], [5.811, 2.651, 9.433], [5.98, 1.523, 8.279], [0.087, 6.951, 10.426], [3.835, 8.481, 11.513], [9.394, 4.117, 9.945], [6.971, 10.03, 10.532], [1.67, 0.915, 8.502], [10.326, 1.927, 6.015], [8.086, 10.448, 8.132], [1.803, 4.203, 9.807], [2.467, 7.715, 11.727], [1.572, 3.659, 18.748], [10.004, 3.802, 17.126], [1.42, 4.672, 22.824], [10.3, 2.595, 18.675], [8.425, 6.117, 21.294], [1.492, 1.099, 19.136], [10.338, 9.008, 17.145], [1.481, 0.033, 17.095], [8.536, 10.089, 15.396], [5.072, 8.457, 18.006], [6.668, 2.282, 20.818], [10.086, 7.568, 18.635], [1.413, 2.229, 22.761], [2.816, 3.946, 15.215], [3.169, 3.525, 22.4], [1.376, 6.658, 19.171], [6.67, 3.532, 22.404], [1.222, 10.143, 15.202], [4.923, 9.923, 22.82], [3.279, 7.386, 18.484], [10.167, 7.524, 20.803], [6.536, 7.326, 18.612], [8.499, 6.252, 19.221], [2.703, 6.316, 16.876], [6.654, 0.35, 14.915], [3.092, 2.417, 18.772], [6.673, 10.252, 21.007], [8.426, 9.929, 22.818], [6.695, 2.259, 18.573], [3.173, 4.996, 21.008], [7.046, 6.086, 17.148], [8.602, 10.327, 17.448], [10.17, 10.251, 20.997], [5.95, 8.935, 14.772], [3.168, 2.274, 20.812], [1.142, 7.388, 14.383], [4.923, 0.866, 21.298], [10.173, 8.778, 22.386], [1.421, 0.863, 21.285], [10.162, 2.278, 20.806], [10.198, 1.09, 17.317], [1.892, 5.308, 13.062], [8.319, 1.081, 19.106], [8.421, 2.236, 22.77], [4.923, 6.114, 21.297], [4.953, 1.222, 19.189], [3.174, 8.777, 22.39], [6.683, 7.53, 20.812], [3.177, 7.523, 20.808], [3.175, 10.248, 21.0], [4.917, 4.675, 22.828], [4.764, 1.277, 14.948], [4.902, 6.217, 19.218], [1.422, 7.481, 22.756], [2.486, 9.141, 18.013], [10.22, 8.871, 14.918], [0.82, 6.777, 12.439], [8.433, 7.486, 22.769], [6.672, 5.002, 21.015], [4.714, 3.225, 17.638], [8.421, 0.87, 21.292], [1.422, 6.109, 21.29], [2.645, 5.992, 14.911], [4.916, 2.232, 22.774], [8.178, 8.706, 18.524], [4.928, 7.482, 22.767], [8.422, 4.68, 22.825], [10.172, 4.996, 21.004], [6.713, 0.707, 17.066], [6.678, 8.779, 22.396], [10.168, 3.526, 22.396], [1.424, 9.923, 22.811], [5.563, 3.879, 15.04], [4.429, 1.045, 13.014], [4.153, 2.833, 15.838], [4.398, 6.733, 14.513], [1.184, 5.228, 17.701], [6.806, 7.541, 11.551], [6.362, 0.46, 12.873], [8.357, 3.644, 19.073], [9.994, 6.23, 17.243], [5.131, 8.021, 12.388], [2.889, 1.557, 16.904], [8.546, 4.962, 17.637], [4.942, 10.258, 17.901], [1.997, 3.433, 12.582], [8.106, 4.779, 14.8], [9.443, 4.091, 12.294]]}, "structure_after_r2SCAN": {"cell_angstrom": [10.5, 10.5, 28.0], "elements": "Si O Si O O O O O O Si O O O O Si Si O Si O Si O O O O Si O Si Si O O Si O O Si Si Si O O O Si O Si O O O Si Si Si Si O O O O O O O O O O O Si Si O O Si O O Si O O O O O O O Hf Hf O O Hf O O O Hf O O Hf O Hf O O Hf O Hf O O Hf Hf O O Hf O O Hf O O O O Hf Hf Hf O O O O O Hf O Hf O O O O O O O O Hf Hf O O O Hf Hf Hf O O O O O O Hf Hf O O Li Ta O Li Li O O O O O Ta Li Li O Li", "tags": "0001010000110101000111100111100111110110010100100001100100011101111000111121211111212121212121111122121121212222111221222221121112212212122212221111111111111111", "positions_angstrom": [[9.522, 5.212, 6.394], [1.116, 10.161, 7.605], [8.882, 2.516, 6.387], [1.027, 0.271, 11.587], [2.77, 6.05, 5.562], [6.922, 6.761, 13.378], [8.828, 3.955, 5.61], [6.67, 3.954, 8.96], [2.35, 8.626, 5.68], [1.227, 9.735, 6.015], [9.958, 9.027, 12.729], [9.397, 5.939, 12.784], [7.623, 1.512, 6.12], [4.486, 8.333, 9.994], [9.323, 7.994, 6.334], [3.281, 4.41, 9.157], [2.025, 3.406, 5.299], [4.542, 7.228, 8.845], [2.175, 1.933, 7.35], [2.578, 0.704, 11.286], [6.536, 2.104, 10.782], [0.555, 1.885, 9.296], [0.373, 3.13, 11.736], [5.944, 7.46, 8.026], [6.15, 8.318, 6.646], [3.075, 2.004, 12.009], [5.599, 7.636, 13.899], [9.739, 7.778, 9.439], [2.721, 0.508, 9.638], [8.635, 5.38, 7.762], [1.447, 2.0, 5.893], [8.08, 7.928, 9.561], [7.327, 3.427, 16.812], [7.171, 0.811, 11.551], [8.366, 6.238, 14.009], [0.418, 3.3, 10.177], [1.71, 0.561, 5.172], [4.286, 3.165, 9.532], [3.625, 10.065, 11.839], [3.375, 7.465, 6.13], [9.518, 6.581, 5.552], [7.138, 3.552, 15.183], [7.717, 8.217, 6.226], [4.184, 5.762, 9.498], [3.365, 7.484, 7.755], [2.111, 4.739, 6.275], [10.054, 10.221, 11.663], [8.258, 4.146, 8.737], [6.875, 0.624, 7.286], [3.033, 4.495, 7.571], [9.944, 7.774, 7.84], [7.545, 2.182, 14.489], [8.91, 7.364, 14.966], [5.924, 9.937, 6.738], [8.842, 2.826, 7.985], [8.819, 0.804, 11.705], [4.935, 7.755, 5.675], [0.576, 4.932, 6.774], [10.242, 9.147, 5.645], [9.709, 9.535, 10.046], [8.085, 9.58, 9.493], [5.807, 2.655, 9.426], [5.98, 1.523, 8.279], [0.101, 6.941, 10.397], [3.836, 8.5, 11.492], [9.399, 4.111, 9.934], [6.967, 10.037, 10.513], [1.67, 0.915, 8.502], [10.326, 1.927, 6.015], [8.086, 10.448, 8.132], [1.798, 4.205, 9.799], [2.462, 7.745, 11.679], [1.576, 3.688, 18.682], [9.998, 3.816, 17.056], [1.422, 4.708, 22.754], [10.302, 2.62, 18.606], [8.427, 6.153, 21.224], [1.5, 1.127, 19.059], [10.359, 9.039, 17.093], [1.492, 0.064, 17.028], [8.555, 10.113, 15.341], [5.089, 8.486, 17.94], [6.67, 2.317, 20.748], [10.084, 7.58, 18.566], [1.415, 2.264, 22.692], [2.818, 3.958, 15.111], [3.17, 3.56, 22.33], [1.38, 6.686, 19.096], [6.672, 3.567, 22.335], [1.225, 10.174, 15.13], [4.925, 9.959, 22.751], [3.285, 7.414, 18.429], [10.168, 7.56, 20.733], [6.538, 7.346, 18.539], [8.505, 6.268, 19.148], [2.709, 6.334, 16.816], [6.666, 0.357, 14.885], [3.091, 2.447, 18.706], [6.675, 10.287, 20.938], [8.427, 9.965, 22.749], [6.699, 2.279, 18.513], [3.175, 5.031, 20.939], [7.042, 6.097, 17.069], [8.613, 10.352, 17.394], [10.171, 10.286, 20.927], [5.974, 8.938, 14.734], [3.169, 2.31, 20.743], [1.149, 7.398, 14.348], [4.925, 0.902, 21.229], [10.174, 8.814, 22.317], [1.422, 0.898, 21.216], [10.163, 2.314, 20.737], [10.202, 1.117, 17.253], [1.9, 5.328, 13.002], [8.324, 1.112, 19.036], [8.423, 2.272, 22.7], [4.925, 6.15, 21.227], [4.957, 1.258, 19.111], [3.176, 8.812, 22.321], [6.685, 7.565, 20.742], [3.178, 7.558, 20.738], [3.176, 10.283, 20.93], [4.919, 4.711, 22.759], [4.782, 1.287, 14.911], [4.904, 6.246, 19.144], [1.424, 7.517, 22.686], [2.52, 9.174, 17.927], [10.233, 8.898, 14.89], [0.825, 6.787, 12.414], [8.434, 7.521, 22.699], [6.674, 5.038, 20.945], [4.702, 3.269, 17.559], [8.422, 0.906, 21.222], [1.424, 6.145, 21.22], [2.655, 6.011, 14.866], [4.917, 2.268, 22.704], [8.187, 8.718, 18.442], [4.93, 7.518, 22.697], [8.424, 4.715, 22.756], [10.173, 5.032, 20.935], [6.723, 0.72, 17.006], [6.68, 8.815, 22.327], [10.17, 3.561, 22.326], [1.425, 9.959, 22.741], [5.568, 3.886, 14.963], [4.442, 1.053, 13.002], [4.148, 2.853, 15.772], [4.412, 6.735, 14.478], [1.188, 5.258, 17.642], [6.808, 7.563, 11.532], [6.364, 0.451, 12.843], [8.359, 3.677, 19.012], [9.982, 6.26, 17.17], [5.13, 8.033, 12.361], [2.884, 1.594, 16.824], [8.54, 4.983, 17.569], [4.926, 10.29, 17.825], [1.991, 3.422, 12.632], [8.112, 4.787, 14.741], [9.473, 4.056, 12.385]]}, "run_times": ["melt and quench of 2 cells with the learned potential PET-MAD, 64 runs (160 atoms): 2,686 to 5,239 s each on 4 vCPUs (AMD EPYC, Intel Xeon).", "r²SCAN relaxation, 127 runs (160 atoms): 99 to 911 s each on 16 vCPUs (AMD EPYC, Intel Xeon).", "HSE06 single point, 3 runs (160 atoms): 622 to 738 s each on 16 vCPUs (Intel Xeon)."]}